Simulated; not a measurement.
{"formula": "Ba2WS5", "space_group": "I4mm", "property": "Seebeck coefficient against doping and temperature", "of": {"carriers": "holes"}, "method": {"name": "Boltzmann equation at a constant relaxation time, on HSE06's bands with spin–orbit coupling, as our own script fitted them to its levels and r²SCAN's", "program": "The DFT code and BoltzTraP2 26.3.1", "known_error": "In our tests on 16 doped crystals with gaps under 1 eV in r²SCAN, it missed 66 measured coefficients by 20 μV/K in the median, and nine in ten by under 70."}, "notes": ["BoltzTraP2 interpolated the bands from 117 k-points that symmetry leaves distinct, and misses further points near the edges by about 1 meV.", "Each mass is that of one parabolic band with as many holes and the same conductivity or Seebeck coefficient.", "The values without an axis are for grains of all orientations side by side.", "While one sign of carrier conducts, the coefficient depends on how the relaxation time changes with energy, and not on its length. The second set of values has scattering in proportion to the density of states, which in doped crystals missed measurements by more, nearly always falling short, and sometimes had the wrong sign.", "Doping only moves the Fermi level in the static crystal's bands, which is crude at 10²¹ per cm³. Phonon drag and polarons are left out, and whether the crystal can be so doped or so heated isn't calculated."], "caution": "Some of these results are doubtful; see the notes after them.", "structure": {"cell": {"a": 7.129, "c": 8.515}, "sites": [["Ba", "4b", 0, 0.5, 0], ["W", "2a", 0, 0, 0.1951], ["S", "2a", 0, 0, 0.9451], ["S", "8c", 0.227, 0.227, 0.2582]], "relaxed_in": "r²SCAN+rVV10", "starting_structure": "a calculated one from the Alexandria database"}, "values": {"net_doping_per_cm3": [1e+18, 1e+19, 1e+20, 1e+21], "seebeck_coefficient_microvolt_per_K": {"300 K": [483, 289, 122, 46], "600 K": [591, 394, 210, 91], "900 K": [655, 467, 277, 130]}, "seebeck_coefficient_with_scattering_by_density_of_states_microvolt_per_K": {"300 K": [421, 228, 69, -3], "600 K": [514, 318, 134, 15], "900 K": [566, 377, 187, 43]}, "seebeck_coefficient_by_axis_microvolt_per_K": {"a": {"300 K": [484, 290, 123, 46], "600 K": [592, 395, 211, 92], "900 K": [657, 469, 279, 131]}, "c": {"300 K": [475, 280, 113, 37], "600 K": [577, 380, 196, 75], "900 K": [630, 448, 257, 108]}}, "conductivity_over_relaxation_time_1e18_per_ohm_m_s": {"300 K": [0.036, 0.35, 3.2, 21], "600 K": [0.03, 0.3, 2.8, 20], "900 K": [0.025, 0.25, 2.4, 18]}, "conductivity_over_relaxation_time_by_axis_1e18_per_ohm_m_s": {"a": {"300 K": [0.049, 0.49, 4.5, 29], "600 K": [0.041, 0.41, 3.9, 28], "900 K": [0.035, 0.34, 3.3, 26]}, "c": {"300 K": [0.0088, 0.086, 0.74, 3.9], "600 K": [0.0067, 0.066, 0.6, 3.6], "900 K": [0.0052, 0.051, 0.48, 3.3]}}, "undoped_seebeck_coefficient_microvolt_per_K": {"600 K": 45, "900 K": 8}, "undoped_seebeck_coefficient_with_scattering_by_density_of_states_microvolt_per_K": {"600 K": 86, "900 K": -9}, "undoped_seebeck_coefficient_by_axis_microvolt_per_K": {"a": {"600 K": 69, "900 K": 27}, "c": {"600 K": -191, "900 K": -182}}, "undoped_conductivity_over_relaxation_time_1e18_per_ohm_m_s": {"600 K": 4.1e-05, "900 K": 0.0037}, "undoped_conductivity_over_relaxation_time_by_axis_1e18_per_ohm_m_s": {"a": {"600 K": 5.6e-05, "900 K": 0.005}, "c": {"600 K": 1.1e-05, "900 K": 0.00097}}, "undoped_carriers_of_each_sign_per_cm3": {"600 K": 720000000000000.0, "900 K": 7.4e+16}, "fermi_level_below_the_valence_band_top_eV": {"300 K": [-0.08, -0.02, 0.07, 0.27], "600 K": [-0.22, -0.1, 0.03, 0.25], "900 K": [-0.4, -0.22, -0.03, 0.22]}, "conductivity_mass_in_electron_masses": {"300 K": [0.79, 0.8, 0.88, 1.4], "600 K": [0.95, 0.95, 1.0, 1.4], "900 K": [1.1, 1.1, 1.2, 1.5]}, "seebeck_mass_in_electron_masses": {"300 K": [0.93, 0.93, 0.99, 1.5], "600 K": [1.1, 1.1, 1.1, 1.6], "900 K": [1.3, 1.3, 1.3, 1.7]}, "highest_power_factor_over_relaxation_time_1e10_W_per_m_K2_s": {"300 K": 4.8, "600 K": 16, "900 K": 31}, "doping_at_that_power_factor_per_cm3": {"300 K": 9e+19, "600 K": 1e+21, "900 K": 1e+21}, "seebeck_coefficient_at_that_power_factor_microvolt_per_K": {"300 K": 129, "600 K": 91, "900 K": 130}, "with_a_coefficient_of_at_least_100_microvolt_per_K": {"highest_power_factor_over_relaxation_time_1e10_W_per_m_K2_s": {"600 K": 16}, "doping_at_that_power_factor_per_cm3": {"600 K": 7e+20}, "seebeck_coefficient_at_that_power_factor_microvolt_per_K": {"600 K": 101}}, "gap_of_these_bands_eV": 1.2}, "ground_state": {"method": "r²SCAN+rVV10", "program": "dft", "energy_above_hull_meV_per_atom": 57, "magnetic_order": "none"}, "notes_on_the_results": {"notes": ["The bands are r²SCAN's, corrected by a fit to HSE06's own levels at 53 k-points. Near the edges the fit misses a point that is left out of it by about 1 meV, on average.", "The bands have a gap of 1.20 eV, against a gap of 0.67 eV in r²SCAN with spin–orbit coupling.", "Within 0.3 eV of their top, the valence bands have maxima at Γ (one valley).", "The undoped crystal's own electrons and holes change the coefficient by 10 μV/K or more up to 10¹⁸ per cm³ at 900 K, and the second set's often at heavier doping and lower temperature too. Those values hang on the gap, and on giving electrons and holes the same relaxation time.", "The undoped values hang on the gap, and the coefficient above all on the assumption that electrons and holes have the same relaxation time. At 900 K the two sets disagree even in its sign, so the bands alone don't settle it. At 600 and 900 K they hold only for a perfect crystal, since a real one's defects can outnumber so few carriers. At 600 K the coefficient can be tens of μV/K off, since the sums count no state over 18 kT from the Fermi level. At 300 K the gap is too wide for the sums to give them.", "The highest power factor is sought among the dopings of 10¹⁷ to 10²¹ per cm³ that give the coefficient the carriers' own sign, and leave the Fermi level within 0.5 eV of the gap. At 600 and 900 K it is still rising at one of those limits. At 600 K its coefficient is under 100 μV/K in size, so the carriers' own conduction of heat would leave a poor thermoelectric.", "The remaining notes are on the crystal's structure and ground state.", "At its size, the gap in r²SCAN+rVV10 is typically 20 to 40% too narrow, by our tests, and can be under half the real one."]}, "run_times": {"this_property": ["r²SCAN single point, 2 runs (8 atoms): 7 s (192 k-points) and 8 s (75 k-points) on 4 vCPUs (AMD EPYC).", "r²SCAN single point with band energies, 2 runs (8 atoms, 5×5×5 k-mesh): 9 s (bands at 59 k-points) and 11 s (bands at 6 k-points) on 4 vCPUs (AMD EPYC).", "r²SCAN+SOC single point with band energies, 4 runs (8 atoms, 5×5×5 k-mesh): from 9 s (bands at 6 k-points) to 34 s (bands at 91 k-points) on 16 vCPUs (Intel Xeon), summing to 79 s.", "Gaussian-process model of a hybrid's correction to the bands, 3 runs: 1 to 2 s each on 4 vCPUs (AMD EPYC), summing to 4 s.", "HSE06+SOC single point with band energies, 2 runs (8 atoms, 3×3×3 k-mesh, light settings): 2.8 min (bands at 20 k-points) and 6.5 min (bands at 27 k-points) on 16 vCPUs (Intel Xeon).", "BoltzTraP2, band interpolation and Boltzmann transport (8 atoms, 16 bands, 117 irreducible k-points): 6 s on 4 vCPUs (AMD EPYC).", "BoltzTraP2, band interpolation and search for valleys (8 atoms, 16 bands, 117 irreducible k-points): 2 s on 4 vCPUs (AMD EPYC).", "Together these used 2.9 vCPU-hours."]}}